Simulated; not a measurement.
{"formula": "Ru7B3", "space_group": "P6_3mc", "property": "optical response and colour of a metal", "method": {"name": "r²SCAN", "program": "dft", "known_error": "In our tests on 21 metals, its reflectance near 633 nm missed the measured one by 4 percentage points in the median, but by 19 to 28 in copper, TiN and AuAl₂, and in an earlier test by 38 in VN."}, "notes": ["The spectrum is that of independent particles, without local fields or spin–orbit coupling. The free electrons' damping isn't calculated, but taken as 0.1 eV. The transitions between bands are smeared by 0.1 eV, and their lifetimes, which would smooth peaks and dips, are left out.", "A reflectance is a flat surface's at normal incidence, and the colour is that of its mirror reflection in daylight. They and ε are means over polarisations. The film is free-standing and has that mean ε, and the sunlight is AM1.5G. The sphere is far smaller than the wavelength, and a value for a range is a mean over photon energy.", "The lowest plasmon is taken as the first energy at which ε₁ rises through zero with an ε₂ under 2, or under 5 if that zero is sharp. The strongest peak of energy loss can lie far higher. Over 8 eV ε₁ often grazes zero, so the plasmon can be many eV wide, and another zero could have counted. Its energy hasn't been tested against measurement."], "values": {"unscreened_plasma_energy_of_free_electrons_eV": 2.67, "least_unscreened_plasma_energy_over_polarisations_eV": 2.47, "polarisation_of_plasmon_and_onset": "along c", "lowest_plasmon_eV": 8.29, "interband_onset_eV": null, "reflectance_percent": {"450 nm": 57, "550 nm": 66, "633 nm": 72, "650 nm": 73}, "permittivity_at_633_nm": {"ε1": -18, "ε2": 30}, "interband_ε2": {"0.5 eV": 175, "0.75 eV": 99, "1 eV": 82, "1.25 eV": 64, "1.5 eV": 57, "2 eV": 28, "3 eV": 20, "5 eV": 11}, "plasmonic_quality_−ε1/ε2_at_633_nm": 0.59, "colour_CIELAB": {"L*": 85, "a*": 2, "b*": 8, "C*": 8}, "sunlight_absorbed_by_an_opaque_piece_percent": 30, "daylight_through_a_10_nm_film_percent": 17, "width_of_hyperbolic_range_eV": 0.0, "absorption_of_a_small_sphere_in_water_um2_per_um3": {"400 to 700 nm": 11, "700 to 1350 nm": 2.3}, "mean_interband_ε2_from_800_to_2500_nm": 88}, "structure": {"cell": {"a": 7.461, "c": 4.702}, "sites": [["Ru", "2b", "1/3", "2/3", 0], ["Ru", "6c", 0.1215, 0.8785, 0.1711], ["Ru", "6c", 0.457, 0.543, 0.4979], ["B", "6c", 0.1897, 0.8103, 0.7604]], "relaxed_in": "r²SCAN", "starting_structure": "a measured one from the Crystallography Open Database"}, "ground_state": {"method": "r²SCAN", "program": "dft", "energy_above_hull_meV_per_atom": 72, "magnetic_order": "none"}, "notes_on_the_results": {"notes": ["The free electrons' plasma energy is 2.67 eV (2.5 across c and 3.0 along c). The plasmon is given for light polarised along c, where the crystal conducts best. That polarisation's ε₁ first rises through zero at 0.71 eV, but with an ε₂ of 87 that is too damped to count as a plasmon. The lowest zero that is sharp, or has little loss, is the plasmon at 8.29 eV.", "For light polarised along c, the ε₂ of the transitions between bands is already over 1 at 0.3 eV, the lowest energy that is looked at, so no onset is given. A clear window, in which it stays under 1 just above the plasmon, is looked for only where the plasmon lies under 5 eV.", "The absorption of a small sphere of it in water has no strong, clear peak between 0.5 and 5 eV, but rises to 51 μm² per μm³ by 5 eV. The sphere's plasmon needs ε₁ near −3.5 and a small ε₂.", "From 0.3 eV, the lowest energy that is looked at, to 0.52 eV, ε₁ is negative for one polarisation and positive for another, and that is the widest of several such stretches. But to count as hyperbolic it has to be larger in size than ε₂ in both, and no such range is 0.05 eV wide. Within that stretch it comes nearest at 0.36 eV, where ε is 40 + 222i across c and −41 + 216i along c."]}, "run_times": {"this_property": ["r²SCAN single point with independent-particle optics (20 atoms, 324 k-points, 144 empty bands): 64 min on 4 vCPUs (AMD EPYC)."]}}